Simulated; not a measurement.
{"formula": "Cu4BiP10", "space_group": "R3m", "property": "orbital make-up of the electronic states", "method": {"name": "r²SCAN, with Löwdin's projections of the states", "program": "our DFT code", "known_error": "In our tests on 61 crystals, our DFT code and VASP agreed within 0.05 eV on a centre and 1 point on a share nine times in ten, but another choice of orbitals often changes a share by 10 to 60% of itself, and typically moves a centre by 0.1 eV, or by 0.3 for an early metal's d and 0.7 for a metal's p."}, "notes": ["Our DFT code projects the states on free atoms' orbitals, made orthogonal by Löwdin's method, and our own script averages over energy, so counts and shares are approximate.", "A shell's centre is the mean energy of the middle 80% of its filled states, over all its element's atoms, and its marks are the means around their 10% and 90% points. Its count includes its share of the bonds, so a formally empty shell has one too.", "Energies are from the Fermi level, and states are counted down to −12 eV, or −17 for Bi 6s, Bi 6p and P 3p. A shell may have gaps between its marks, so its centre is a mean and needn't be a level. Weight in a distant band can pull a mark far out, and the centre too.", "Densities of states are of both spins, and are converged to about 5%, except beside narrow peaks and in dips. Those at the Fermi level are averaged over about 0.1 eV, so beside a steep edge they take in its tail.", "The rest of the states lies in shells that aren't named, such as most elements' outer s, or in no orbital, as between the atoms. Most metals' empty p shells aren't projected on, so their neighbours' counts and shares take in part of that weight.", "These states are calculated without spin–orbit coupling, which would split Bi 6p."], "structure": {"cell": {"a": 7.329, "c": 17.776}, "sites": [["Cu", "3a", 0, 0, 0], ["Cu", "9b", 0.1531, 0.8469, 0.2082], ["Bi", "3a", 0, 0, 0.4432], ["P", "3a", 0, 0, 0.8729], ["P", "9b", 0.1618, 0.8382, 0.8306], ["P", "9b", 0.1636, 0.8364, 0.7075], ["P", "9b", 0.171, 0.829, 0.3329]], "relaxed_in": "r²SCAN", "starting_structure": "a calculated one, made by putting other elements into a structure from the Materials Project or the Crystallography Open Database and relaxing it with the learned potential PET-OMat"}, "values": {"filled_shells": {"Cu 3d": {"electrons_per_atom": 9.7, "centre_eV": -3.58, "lower_mark_eV": -4.9, "upper_mark_eV": -2.3}, "Bi 6s": {"electrons_per_atom": 1.9, "centre_eV": -11.37, "lower_mark_eV": -12.7, "upper_mark_eV": -6.2}, "Bi 6p": {"electrons_per_atom": 2.9, "centre_eV": -3.55, "lower_mark_eV": -7.2, "upper_mark_eV": -0.6}, "P 3p": {"electrons_per_atom": 3.6, "centre_eV": -5.01, "lower_mark_eV": -10.2, "upper_mark_eV": -1.7}}, "states_at_the_fermi_level_per_eV_per_atom": 0.2, "mean_states_per_eV_per_atom_in_ranges_from_the_fermi_level": {"−1.5 to 0 eV": 0.2, "−0.3 to 0 eV": 0.17, "0 to 0.3 eV": 0.17, "0 to 1.5 eV": 0.29}, "shares_at_the_fermi_level_percent": {"P 3p": 37, "Bi 6p": 35, "Cu 3d": 7, "Bi 6s": 1, "the rest": 20}, "states_at_the_fermi_level_per_eV_per_atom_of_its_element": {"Cu 3d": 0.053, "Bi 6s": 0.037, "Bi 6p": 1.07, "P 3p": 0.11}}, "ground_state": {"method": "r²SCAN", "program": "our DFT code", "energy_above_hull_meV_per_atom": 23, "magnetic_order": "none"}, "notes_on_the_results": {"notes": ["Within 1.5 eV of the Fermi level the density of states, per eV and atom and averaged over about 0.1 eV, is highest (0.61) at the lower end of that range. Within 1.5 eV of the Fermi level it is lowest (0.009) at −0.70 eV."]}, "run_times": {"this_property": ["Our DFT code, r²SCAN single point with density of states (15 atoms, 6×6×6 k-mesh, 11×11×11 k-mesh for the density of states): 46 s on 16 vCPUs (AMD EPYC)."]}}